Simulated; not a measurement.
{"formula": "Zr2V3Al", "space_group": "R-3m", "property": "electric field gradients and quadrupole couplings", "method": {"name": "r²SCAN", "program": "dft", "known_error": "In our tests on 74 crystals, none a known magnet or with a U, 83 quadrupole couplings lay typically 10% from the measured ones, but small ones can be far off, and in four salts with nearly degenerate d orbitals Fe's Mössbauer splittings were mostly 1.6 to 3 times too large."}, "notes": ["The gradients are for atoms at rest. Vzz is the tensor's principal value of largest size. A coupling is the size of eQVzz/h, for the isotope's tabulated quadrupole moment Q (Stone, IAEA, INDC(NDS)-0833, 2021).", "The remaining notes are on the crystal's structure and ground state.", "r²SCAN can give a metal moments that are too large, or that the real one lacks, and can choose the wrong order."], "caution": "Some of these results are doubtful; see the notes after them.", "structure": {"cell": {"a": 5.187, "c": 13.503}, "sites": [["Zr", "6c", 0, 0, 0.3779], ["V", "9d", 0.5, 0, 0.5], ["Al", "3a", 0, 0, 0]], "relaxed_in": "r²SCAN", "starting_structure": "a calculated one from the Alexandria database"}, "values": {"sites": {"Zr": {"Vzz_1e21_V_per_m2": -5.63, "asymmetry": 0.42, "isotope": "91Zr", "quadrupole_coupling_size_MHz": 23.9, "highest_NQR_line_MHz": 6.95}, "V": {"Vzz_1e21_V_per_m2": 1.3, "asymmetry": 0.24, "isotope": "51V", "quadrupole_coupling_size_MHz": 1.64, "highest_NQR_line_MHz": 0.349}, "Al": {"Vzz_1e21_V_per_m2": -1.63, "asymmetry": 0.25, "Vzz_axis": "along c", "isotope": "27Al", "quadrupole_coupling_size_MHz": 5.78, "highest_NQR_line_MHz": 1.71}}}, "ground_state": {"method": "r²SCAN", "program": "dft", "energy_above_hull_meV_per_atom": 64, "magnetic_order": "antiferromagnetic"}, "notes_on_the_results": {"notes": ["By Löwdin's projections, Al's p orbital along the axis of Vzz holds 0.96 electrons, and the two across it 0.92 each on average. These counts move charge from anions to cations, so they compare only between sites with like neighbours, and to about 0.03 electron. In our tests an imbalance of under 0.2 electron followed the gradient poorly.", "At Zr and V, a coarser mesh of k-points may change the gradient by up to a quarter, or by 0.04 × 10²¹ V/m² where it is small.", "The gradients are those of the magnetic state, whose order, uneven filling of the orbitals or slight distortion can give a site a gradient or an asymmetry that the structure's symmetry forbids. Where it makes a site's atoms differ, the largest is given. Vzz runs from −0.65 to +1.30 at V. An NQR line leaves out the hyperfine field of that order, which would split it.", "The remaining notes are on the crystal's structure and ground state.", "In its magnetic order, a distortion strains the crystal by up to 1.5% and shifts atoms by up to 0.09 Å, which is averaged out in the structure that is given."]}, "run_times": {"this_property": ["r²SCAN single point with electric field gradients, 2 runs (12 atoms, spin-polarised): 56 s (480 k-points) and 1.8 min (1,029 k-points) on 16 vCPUs.", "r²SCAN single point (12 atoms, 512 k-points, spin-polarised): 76 s on 16 vCPUs (AMD EPYC).", "Together these used 63 vCPU-minutes."]}}